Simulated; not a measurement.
{"capacitor": "A film of tetragonal (P4mm) PbZr₀.₅Ti₀.₅O₃ (001), 17 cation planes thick, ending in PbO, at the polar bulk's lattice, between Pd(001) electrodes", "model": "It's a periodic stack at 0 K, which starts as one domain with abrupt, coherent interfaces, though the search may move their outermost anions. One slab of the electrode joins the film's top to the next image's bottom, which shorts the capacitor. The cell's area is 31.8 Å², each plane has 2 of the film's cations, and the electrodes are strained onto it. The alloy is one ordered arrangement, with the same composition in every layer, so its gap can differ from a random alloy's. All but three planes at each face of the film move sideways as one, so in its middle the octahedra can't tilt, nor the film polarise in its plane. Each electrode is centred on the fourfold axis of a simple perovskite's cell, and the stack is held to whatever symmetry it has.", "method": "Plane-wave PAW DFT in VASP 6.6.1 at 520 eV, with 3 irreducible k-points, Gaussian smearing of 0.15 eV and no spin. For each face the learned potential PET-MAD proposed structures, from the registries that keep a simple perovskite's fourfold axis, at one orientation of the electrode. Where it found several low ones, they were ranked by three DFT steps each, in a film of 9 cation planes whose middle was held as in the bulk. The whole stack's atoms and its third cell vector were then relaxed in r²SCAN+rVV10, with PET-MAD proposing the steps. Every other method is a single point on that structure. A barrier is the distance from the Fermi level to the film's band edge, extrapolated to its outermost cations along the straight line of the electrostatic potential at its middle's atoms, whose slope is the field. In a polar (001) fluorite that line is fitted with a tail from each face, which falls to 31% a plane, so its field is the one that the middle would have without the faces' distortions. r²SCAN+rVV10's edges are those of a crystal that repeats the film's middle, on a Γ-centred mesh and without spin–orbit coupling. Each other method's edges are those, moved by its difference from r²SCAN+rVV10 in the bulk. r²SCAN+rVV10, PBEsol, LDA and RPBE, whose gaps are too small, are each self-consistent in the whole stack, as is TASK, whose gap is wider. The values with HSE06's edges keep r²SCAN+rVV10's potential and Fermi level in the stack. HSE06's shift of the bulk's edges is calculated with the PAW file Pb_d, and everything else with Pb_d_GW. The polarisation is the Berry phase of the crystal that repeats the middle, and the displacement field adds the electrons' response to the film's field, by PBEsol's optical permittivity. A layer's offset is null where it lacks a fifth or more of the bulk's anions. A contact is a pair within 1.2 times the sum of its covalent radii, and isn't a bond where anions lie between two metals.", "known_errors": "These ideal interfaces miss our marks against measured ones, which are rough, oxidised and full of defects. Our 52 barriers with HSE06's edges are a mean of 0.6 eV (28%) off, counting three that we couldn't calculate as wholly wrong, and their changes between electrodes 0.47 eV (94%), with 71% of signs right. In GaN the Fermi level always came out too near the valence band, by up to 1.2 eV. In our own tests, HSE06 in the whole stack differed from its edges alone by a mean of 0.15 eV, and by up to 0.7 (25%). An electrode twice as thick moved two stacks' barriers by up to 0.07 eV (3%), and Quantum ESPRESSO matched VASP's PBEsol barriers to a mean of 0.01 eV (under 1%). The barriers' changes on switching also miss our mark. Eight are a mean of 0.7 eV (130%) from measured ones, which is worse than guessing no change. SrRuO₃'s screening length on BaTiO₃ is 2.1 and 3.4 times two measured ones. An electrode twice as thick moved two stacks' changes by 0.05 eV (14 and 10%). Faces of nearly the same energy can have very different barriers, and the search can miss a lower one. Between HfO₂, Hf₀.₅Zr₀.₅O₂ and ZrO₂ on one electrode, beyond the usual shift between those films, 30% of the barriers differed by over 0.25 eV (14% of their mean), and the worst by 2.5 eV, which can reverse the change on switching. So such a difference may come from the face that was found, and not from the film or electrode.", "numerical_checks": "The relaxation took 8 DFT points, and left a largest force of 0.018 eV/Å. A single point with spin ended with moments of up to 0.41 µB, on Pd, and an energy 0.133 eV a cell lower. A finer k-mesh moves PBEsol's barriers by up to 0.025 eV (1.0% of its gap), and the voltage across the film from 0.218 to 0.188 V (by 14%). Spin moves r²SCAN+rVV10's barriers by up to 0.016 eV (0.6% of its gap), and the voltage across the film from 0.244 to 0.228 V (by 6%).", "doubts": ["Some of these results are doubtful; see the notes after them."], "the_film's_bulk": {"lattice": "stress-free", "atoms_in_its_cell": 10, "that_cell's_r²SCAN+rVV10_edges_A": [5.64, 5.64, 4.257], "angles_deg": [90.0, 90.0, 90.0], "gaps_eV": {"r²SCAN+rVV10": 2.8, "PBEsol": 2.39, "LDA": 2.34, "RPBE": 2.49, "TASK": 3.41, "HSE06": 3.51}, "the_polar_phase's_r²SCAN+rVV10_polarisation_across_the_film_uC_per_cm2": 84.5, "its_PBEsol_optical_permittivity": 6.25}, "the_electrodes": {"crystal": "fcc Pd", "face": "Pd(001)", "r²SCAN+rVV10_bulk_a_b_c_A": [3.899, 3.899, 3.899], "principal_strains_to_fit_the_film_percent": [2.3, 2.3], "atomic_planes": 5, "atoms_in_its_first_plane": {"Pd": 4}}, "on_switching": {"about": "The downward state is the upward one inverted. Each electrode keeps one registry in both polarities, but its bonding can change. Symmetry holds its faces, which may be at a saddle point. The effective screening length is ε₀ times the barrier's change over the displacement field's, and is negative where that bonding outweighs the imperfect screening.", "either_electrode": {"electron_barrier_with_the_polarisation_pointing_away_less_towards_it_eV": {"r²SCAN+rVV10": -0.24, "PBEsol": -0.22, "LDA": -0.21, "RPBE": -0.2, "TASK": -0.25, "the_methods_agree_in_sign": "yes", "PBEsol_on_a_finer_k-mesh": -0.19, "r²SCAN+rVV10_with_spin": -0.23}, "r²SCAN+rVV10_effective_screening_length_A": -0.012}}, "polarised_upwards": {"outcome": "It stays polar, with 103% of the bulk's polarisation across its middle.", "between_the_outermost_cation_planes_A": 34.22, "barriers_at_the_bottom_and_top_eV": {"HSE06's edges on r²SCAN+rVV10's line-up": {"for_electrons": [2.08, 2.33], "for_holes": [1.42, 1.18]}, "r²SCAN+rVV10": {"for_electrons": [1.78, 2.02], "for_holes": [1.02, 0.78]}, "PBEsol": {"for_electrons": [1.56, 1.78], "for_holes": [0.83, 0.61]}, "LDA": {"for_electrons": [1.51, 1.72], "for_holes": [0.82, 0.61]}, "RPBE": {"for_electrons": [1.61, 1.82], "for_holes": [0.87, 0.67]}, "TASK": {"for_electrons": [2.09, 2.34], "for_holes": [1.31, 1.06]}, "PBEsol_on_a_finer_k-mesh": {"for_electrons": [1.56, 1.75], "for_holes": [0.82, 0.63]}, "r²SCAN+rVV10_with_spin": {"for_electrons": [1.79, 2.02], "for_holes": [1.0, 0.78]}}, "upward_field_in_the_film_MV_per_cm": {"r²SCAN+rVV10": 0.7, "PBEsol": 0.6, "LDA": 0.6, "RPBE": 0.6, "TASK": 0.7}, "r²SCAN+rVV10_in_the_middle": {"upward_polarisation_of_its_structure_at_no_field_uC_per_cm2": 86.7, "upward_displacement_field_uC_per_cm2": 87.1, "strain_across_the_film_percent": 0.4}, "r²SCAN+rVV10_cation_planes_from_the_bottom": {"height_A": [0.0, 1.91, 4.27, 6.16, 8.53, 10.44, 12.8, 14.71, 17.07, 18.98, 21.34, 23.25, 25.62, 27.53, 29.89, 31.8, 34.22], "cations'_offset_above_their_layer's_anions_A": [0.85, 0.38, 0.49, 0.36, 0.5, 0.37, 0.5, 0.37, 0.5, 0.37, 0.5, 0.37, 0.5, 0.37, 0.5, 0.37, 0.55], "that_offset_in_the_bulk_A": [0.48, 0.36, 0.48, 0.36, 0.48, 0.36, 0.48, 0.36, 0.48, 0.36, 0.48, 0.36, 0.48, 0.36, 0.48, 0.36, 0.48], "states_at_the_Fermi_level_per_eV_and_cation": [0.059, 0.015, 0.0014, 0.00057, 5.6e-05, 3e-05, 3.2e-06, 2.3e-06, 1.9e-06, 2.7e-06, 1.5e-05, 4.5e-05, 0.0002, 0.00079, 0.0043, 0.016, 0.14], "cations'_mean_Bader_charge_e": [1.29, 2.43, 1.39, 2.45, 1.4, 2.45, 1.4, 2.45, 1.4, 2.45, 1.4, 2.45, 1.4, 2.45, 1.4, 2.44, 1.02]}, "r²SCAN+rVV10_interfaces": {"bottom": {"outermost_cations_to_the_electrode's_first_plane_A": 2.32, "that_plane's_buckling_A": 0.0, "outermost_non-metals'_heights_beyond_those_cations_A": {"O": [0.4, 1.3]}, "contacts_from_the_film_to_the_electrode": [{"pair": "O–Pd", "per_nm2": 12.6, "shortest_and_mean_A": [2.24, 2.24]}, {"pair": "Pb–Pd", "per_nm2": 25.2, "shortest_and_mean_A": [3.06, 3.06]}], "this_face_has_reacted": "The electrode took 1 of the film's O in each cell, against 2 of its cations in a plane.", "Bader_charge_of_the_electrode's_nearer_half_e_per_nm2": 2.02, "outermost_non-metals'_mean_Bader_charges_e": {"O": -1.06}, "search": "PET-MAD relaxed 8 structures, and DFT tried 2. In J/m² over the chosen one, as the mean of both polarities, they had 0.00, 0.01 in r²SCAN+rVV10, roughly, and 0.00, 0.11 on PET-MAD."}, "top": {"outermost_cations_to_the_electrode's_first_plane_A": 2.1, "that_plane's_buckling_A": 0.0, "outermost_non-metals'_heights_beyond_those_cations_A": {"O": [-0.65, -0.46]}, "contacts_from_the_film_to_the_electrode": [{"pair": "Pb–Pd", "per_nm2": 25.2, "shortest_and_mean_A": [2.89, 2.89]}], "Bader_charge_of_the_electrode's_nearer_half_e_per_nm2": -1.56, "outermost_non-metals'_mean_Bader_charges_e": {"O": -1.17}, "search": "PET-MAD relaxed 8 structures, and DFT tried 2. In J/m² over the chosen one, as the mean of both polarities, they had 0.00, 0.01 in r²SCAN+rVV10, roughly, and 0.00, 0.11 on PET-MAD."}}, "r²SCAN+rVV10_structure": {"formula": "O50Pb18Ti8Zr8Pd20", "cell_A": [[5.64, 0.0, 0.0], [0.0, 5.64, 0.0], [-2.82, -2.82, 46.176]], "only_these_atoms_are_printed": "those from 0.7 Å inside the outermost cations' planes to 3.7 Å outside", "atoms_x_y_z_A": "Pd 4.23 1.41 -2.32; Pd 1.41 1.41 -2.32; Pd 4.23 4.23 -2.32; Pd 1.41 4.23 -2.32; O 0.00 2.82 -1.30; O 2.82 0.00 -0.40; Pb 0.00 0.00 0.00; Pb 2.82 2.82 0.00; O 0.00 2.82 33.57; O 2.82 0.00 33.76; Pb 0.00 0.00 34.22; Pb 2.82 2.82 34.22; Pd 1.41 4.23 36.31; Pd 4.23 4.23 36.31; Pd 1.41 1.41 36.31; Pd 4.23 1.41 36.31"}}, "notes_on_the_results": {"doubts": ["In this stack, the bottom face reacted in the search and isn't abrupt, as the electrode took 1 of the film's O in each cell, against 2 of its cations in a plane."]}, "run_times": ["r²SCAN+rVV10 relaxation of the film's bulk crystal in VASP (10 atoms): 1,257 s on 32 vCPUs (AMD EPYC).", "r²SCAN+rVV10, PBEsol, LDA, RPBE, TASK band edges of the film's bulk crystal in VASP (10 atoms): 85 s on 32 vCPUs (Intel Xeon).", "r²SCAN+rVV10, HSE06 band edges of the film's bulk crystal in VASP (10 atoms): 693 s on 32 vCPUs (Intel Xeon).", "r²SCAN+rVV10 Berry phases and PBEsol optical permittivity of the film's bulk crystal in VASP (10 atoms): 936 s on 32 vCPUs (AMD EPYC).", "r²SCAN+rVV10 relaxation of an electrode's bulk crystal in VASP (4 atoms): 240 s on 16 vCPUs (AMD EPYC).", "search for an interface's structure with the learned potential PET-MAD, 2 runs (54 atoms): 40 to 41 s each on 8 vCPUs (AMD EPYC, Intel Xeon).", "first relaxation of a capacitor with the learned potential PET-MAD, 3 runs (64 to 104 atoms): 15 to 23 s each on 8 vCPUs (AMD EPYC, Intel Xeon).", "r²SCAN+rVV10 relaxation of a capacitor in VASP, with steps from PET-MAD, 3 runs (64 to 104 atoms): 993 to 4,390 s each on 32 vCPUs (AMD EPYC).", "r²SCAN+rVV10 single point of a capacitor in VASP, with Bader charges by critic2 (104 atoms): 706 s on 32 vCPUs (AMD EPYC).", "PBEsol, LDA, RPBE single points of a capacitor in VASP (104 atoms): 965 s on 32 vCPUs (Intel Xeon).", "PBEsol single point of a capacitor in VASP (104 atoms): 743 s on 32 vCPUs (Intel Xeon).", "r²SCAN+rVV10 single point of a capacitor with spin in VASP (104 atoms): 2,335 s on 32 vCPUs (Intel Xeon).", "TASK single point of a capacitor in VASP (104 atoms): 819 s on 32 vCPUs (AMD EPYC).", "r²SCAN+rVV10 band edges and Berry phase of a crystal that repeats the film's middle in VASP (10 atoms): 130 s on 32 vCPUs (AMD EPYC)."]}